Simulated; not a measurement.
{"formula": "V6O7F5", "space_group": "Pm", "property": "electric field gradients and quadrupole couplings", "method": {"name": "r²SCAN+U (U = 1 eV on V)", "program": "dft", "known_error": "In our tests on 74 crystals, none a known magnet or with a U, 83 quadrupole couplings lay typically 10% from the measured ones, but small ones can be far off, and in four salts with nearly degenerate d orbitals Fe's Mössbauer splittings were mostly 1.6 to 3 times too large."}, "notes": ["The gradients are for atoms at rest. Vzz is the tensor's principal value of largest size. A coupling is the size of eQVzz/h, for the isotope's tabulated quadrupole moment Q (Stone, IAEA, INDC(NDS)-0833, 2021). A site's number counts its element's sites in the structure's order.", "The gradients are those of the magnetic state, whose order, uneven filling of the orbitals or slight distortion can give a site a gradient or an asymmetry that the structure's symmetry forbids. Where it makes a site's atoms differ, the largest is given. An NQR line leaves out the hyperfine field of that order, which would split it.", "The remaining notes are on the crystal's structure and ground state.", "r²SCAN+U can choose the wrong magnetic order, or give one to a crystal that really has none."], "caution": "Some of these results are doubtful; see the notes after them.", "structure": {"cell": {"a": 4.601, "b": 9.134, "c": 4.605, "beta": 92.67}, "sites": [["V", "1a", 0, 0, 0], ["V", "1b", 0.4518, 0.5, 0.4853], ["V", "2c", 0.4268, 0.1767, 0.5083], ["V", "2c", 0.9608, 0.3263, 0.9787], ["O", "1a", 0.2664, 0, 0.3102], ["O", "2c", 0.1481, 0.1676, 0.7983], ["O", "2c", 0.2446, 0.3407, 0.2871], ["O", "2c", 0.6497, 0.3388, 0.6871], ["F", "1a", 0.6494, 0, 0.715], ["F", "1b", 0.1497, 0.5, 0.7879], ["F", "1b", 0.7536, 0.5, 0.1755], ["F", "2c", 0.755, 0.1648, 0.1962]], "relaxed_in": "r²SCAN+U (U = 1 eV on V)", "starting_structure": "a calculated one from the Materials Project"}, "values": {"sites": {"V1": {"Vzz_1e21_V_per_m2": -6.63, "asymmetry": 0.8, "Vzz_axis": "along b", "isotope": "51V", "quadrupole_coupling_size_MHz": 8.34, "highest_NQR_line_MHz": 1.66}, "V2": {"Vzz_1e21_V_per_m2": 0.28, "asymmetry": 0.48, "Vzz_axis": "along b", "isotope": "51V", "quadrupole_coupling_size_MHz": 0.353, "highest_NQR_line_MHz": 0.074}, "V3": {"Vzz_1e21_V_per_m2": -7.31, "asymmetry": 0.66, "Vzz_axis": "at 85° to its shortest bond (to O)", "isotope": "51V", "quadrupole_coupling_size_MHz": 9.19, "highest_NQR_line_MHz": 1.88}, "V4": {"Vzz_1e21_V_per_m2": 4.71, "asymmetry": 0.7, "Vzz_axis": "at 87° to its shortest bond (to O)", "isotope": "51V", "quadrupole_coupling_size_MHz": 5.92, "highest_NQR_line_MHz": 1.2}, "O1": {"Vzz_1e21_V_per_m2": -1.08, "asymmetry": 0.42, "isotope": "17O", "quadrupole_coupling_size_MHz": 0.666, "highest_NQR_line_MHz": 0.193}, "O2": {"Vzz_1e21_V_per_m2": -2.0, "asymmetry": 0.77, "isotope": "17O", "quadrupole_coupling_size_MHz": 1.24, "highest_NQR_line_MHz": 0.34}, "O3": {"Vzz_1e21_V_per_m2": -2.01, "asymmetry": 0.69, "isotope": "17O", "quadrupole_coupling_size_MHz": 1.24, "highest_NQR_line_MHz": 0.346}, "O4": {"Vzz_1e21_V_per_m2": -1.76, "asymmetry": 0.62, "isotope": "17O", "quadrupole_coupling_size_MHz": 1.09, "highest_NQR_line_MHz": 0.306}, "F1": {"Vzz_1e21_V_per_m2": -6.34, "asymmetry": 0.43}, "F2": {"Vzz_1e21_V_per_m2": -9.39, "asymmetry": 0.31}, "F3": {"Vzz_1e21_V_per_m2": -8.58, "asymmetry": 0.55}, "F4": {"Vzz_1e21_V_per_m2": -7.43, "asymmetry": 0.74}}}, "ground_state": {"method": "r²SCAN+U", "program": "dft", "energy_above_hull_meV_per_atom": 26, "magnetic_order": "ferromagnetic"}, "notes_on_the_results": {"notes": ["By Löwdin's projections, V1's d orbitals hold 3.23 electrons, and dxy + dx²−y² − (dxz + dyz)/2 − dz² is −0.44, with z along the axis of Vzz; V3's d orbitals hold 3.22 electrons, and dxy + dx²−y² − (dxz + dyz)/2 − dz² is −0.32, with z along the axis of Vzz; V4's d orbitals hold 3.22 electrons, and dxy + dx²−y² − (dxz + dyz)/2 − dz² is +0.07, with z along the axis of Vzz. These counts move charge from anions to cations, so they compare only between sites with like neighbours, and to about 0.03 electron. A positive imbalance makes Vzz more positive, but uneven p orbitals, which aren't counted, often outweigh it.", "At O1, O2, O3, O4, F1, F2, F3 and F4, a coarser mesh of k-points may change the gradient by up to a quarter, or by 0.04 × 10²¹ V/m² where it is small.", "Where the asymmetry is near 1, Vzz's sign and axis say little.", "The remaining notes are on the crystal's structure and ground state.", "The electrons with a U may settle in several states, and this is the lowest that a search found in this cell.", "The crystal comes out as a metal with its U, which suits insulators: a U favours moments, and an order of charges or orbitals that would open a gap can be missed."]}, "run_times": {"this_property": ["r²SCAN+U single point with electric field gradients, 2 runs (18 atoms, spin-polarised): 2.4 min (504 k-points) and 3.6 min (1,008 k-points) on 16 vCPUs (Intel Xeon).", "r²SCAN+U single point (18 atoms, 504 k-points, spin-polarised): 3.2 min on 16 vCPUs (Intel Xeon).", "Together these used 2.5 vCPU-hours."]}}